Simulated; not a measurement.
{"material": "amorphous As₃₇Ge₂₃Te₄₀", "family": "selector and phase-change alloys", "design": {"base": "Te", "second": "As", "second_percent": 37, "third": "Ge", "third_percent": 23, "fourth": null, "fourth_percent": 0}, "nominal_atomic_percent": {"As": 37.0, "Ge": 23.0, "Te": 40.0}, "method": "One cell of this glass, which learned potentials quenched from the melt and DFT then relaxed. One cell's values scatter about the glass's. The melts were cooled under a load, which was chosen to bring six trial glasses near their measured densities. So fast a quench leaves more disorder than a real glass has, and the composition may really crystallise or unmix. VASP then calculated the cells in r²SCAN+rVV10 at one k-point, without spin. A cell counts as relaxed if no force is over 0.15 eV/Å. A learned potential proposes how the ions follow a strain or a field, and directions in which it slides are pinned. That can leave one cell's modulus a fifth too high. The moduli are Voigt's averages, an upper bound. Neighbours are counted within 0.4 Å of the sum of their covalent radii but not across four-membered rings, and their means are over the atoms. The mean bond length averages each kind of bond's median. The formation energy is from the elements' crystals and molecules, whose runs had their own cutoff and k-meshes, with no correction. The electrons' responses are plain r²SCAN's. The spectrum is of independent electrons on a finer mesh, with the empty bands raised by HSE06's shift. Tauc's line is fitted where α is 100,000 to 400,000 per cm. The index is at 1550 nm, from that spectrum alone. The index leaves out the defects' absorption, below the Tauc gap or under 0.25 eV in r²SCAN. A nearly gapless cell's index can be a fifth from the others'.", "check_against_measurements": {"summary": "Against measurements on chalcogenide films and glasses, this method's mean error, and its root-mean-square error in a change, were: density 3% low and 4% (32 cases, and 1 with no value); Young's modulus 14% low and 20% (32 cases); index 7% high and 11% (18 cases); dielectric constant κ 4% high and 24% (8 cases, and 2 with no value); Tauc gap 22% low and 29% (27 cases). Over amorphous materials of all sorts, they were 1% high and 2% for 50 bond lengths, and 1% high and 13% for 53 coordination numbers. Between like materials the Tauc gap did no better than predicting no change. There were too few cases to judge dielectric constant κ. No formation energy or thermal conductivity was compared.", "properties": {"density": {"bar": "met", "least_change_taken_as_resolved": "10%"}, "Young's modulus": {"bar": "missed, with an error in a change of 20%, against a bar of 13% and 44% for predicting no change", "least_change_taken_as_resolved": "22%"}, "refractive index": {"bar": "missed, with an error in a change of 11%, against a bar of 3.5% and 22% for predicting no change", "least_change_taken_as_resolved": "13%"}, "mean bond length": {"bar": "missed, with an error in a change of 2.7% among films, against a bar of 2% and 22% for predicting no change", "least_change_taken_as_resolved": "4%"}, "mean coordination number": {"bar": "missed, with an error in a change of 13% (15% among films), against a bar of 10% and 69% for predicting no change", "least_change_taken_as_resolved": "17%"}}, "failed": {"Tauc gap, between like materials": "an error in a change of 29%, against a bar of 9% and 24% for predicting no change"}}, "atoms_in_the_cell": {"As": 36, "Ge": 23, "Te": 39}, "density_g_per_cm3": 5.128, "youngs_modulus_gpa": 25.791, "mean_coordination": 2.878, "mean_bond_length_angstrom": 2.573, "formation_energy_ev_per_atom": 0.073, "static_dielectric_constant": 17.616, "refractive_index": 3.948, "tauc_gap_ev": 0.726, "bulk_modulus_gpa": 17.914, "shear_modulus_gpa": 10.234, "electronic_dielectric_constant": 12.995, "hse06_gap_between_levels_at_gamma_ev": 1.033, "failures": [], "structure_from_the_learned_potential": {"cubic_cell_side_angstrom": 14.411, "positions_angstrom": {"As": [[5.586, 4.316, 8.017], [11.479, 11.38, 10.935], [1.664, 3.27, 9.635], [3.469, 2.066, 13.178], [14.218, 5.895, 8.57], [10.509, 9.219, 13.084], [13.415, 8.048, 7.653], [11.334, 5.7, 14.319], [11.062, 8.006, 8.511], [13.118, 11.231, 5.98], [0.713, 7.878, 3.695], [13.14, 14.201, 2.774], [9.565, 10.684, 5.311], [7.073, 5.799, 4.191], [1.786, 6.374, 11.536], [1.257, 1.603, 4.311], [8.998, 5.757, 10.127], [5.833, 1.372, 12.792], [0.663, 1.149, 1.92], [4.349, 12.946, 12.849], [14.144, 14.178, 5.033], [10.878, 5.974, 3.218], [7.485, 4.105, 0.416], [4.148, 6.149, 9.06], [11.747, 7.025, 5.281], [7.4, 2.247, 9.052], [7.831, 14.099, 0.377], [3.339, 4.6, 10.829], [10.927, 11.835, 6.96], [14.129, 12.121, 1.92], [1.668, 9.797, 2.489], [5.789, 12.205, 2.889], [3.909, 8.777, 1.827], [2.382, 14.269, 13.422], [6.296, 3.793, 12.681], [1.956, 13.586, 1.327]], "Ge": [[14.145, 11.559, 8.247], [2.777, 5.228, 0.879], [9.279, 2.191, 3.343], [0.015, 5.018, 12.604], [10.476, 10.334, 8.926], [9.847, 3.732, 14.166], [2.141, 6.196, 7.651], [9.172, 4.531, 4.378], [9.638, 7.456, 0.142], [8.094, 3.614, 10.998], [7.817, 5.409, 7.989], [12.455, 10.02, 14.372], [2.43, 9.769, 8.856], [9.974, 8.381, 6.302], [13.108, 9.018, 4.591], [5.666, 1.04, 10.328], [12.403, 1.374, 5.667], [3.504, 13.068, 3.204], [9.119, 11.102, 13.766], [8.265, 12.688, 8.783], [5.867, 12.497, 0.404], [13.534, 7.213, 1.721], [14.062, 4.131, 6.766]], "Te": [[7.017, 1.079, 2.488], [12.765, 13.298, 9.651], [5.745, 13.007, 9.524], [3.889, 2.91, 1.226], [12.134, 6.033, 11.844], [2.582, 8.521, 6.566], [11.957, 10.44, 2.581], [13.115, 2.081, 8.087], [3.644, 0.651, 4.819], [3.655, 6.428, 3.007], [0.167, 8.611, 14.075], [0.205, 2.569, 11.745], [9.474, 0.686, 8.918], [5.605, 3.969, 5.405], [2.221, 12.298, 8.345], [6.677, 10.259, 13.724], [7.62, 7.762, 11.168], [9.352, 12.352, 1.641], [13.136, 12.486, 13.894], [2.09, 11.369, 4.563], [7.901, 9.679, 9.079], [14.311, 9.359, 9.846], [4.169, 9.292, 10.755], [9.81, 4.158, 6.867], [3.272, 1.216, 9.247], [3.432, 6.962, 13.464], [2.84, 10.806, 12.664], [0.158, 4.801, 0.899], [10.083, 2.332, 12.014], [7.393, 11.763, 6.237], [12.816, 3.692, 4.435], [7.44, 7.463, 6.321], [2.137, 4.214, 5.969], [10.018, 0.436, 5.12], [11.031, 2.128, 1.431], [5.58, 9.719, 3.597], [9.302, 8.016, 2.651], [9.47, 12.832, 11.812], [7.178, 6.63, 14.143]]}}, "structure_relaxed_by_dft": {"cubic_cell_side_angstrom": 14.464, "positions_angstrom": {"As": [[5.564, 4.287, 8.001], [11.53, 11.787, 11.035], [1.336, 3.48, 9.425], [3.766, 2.137, 13.085], [0.009, 5.527, 8.738], [10.687, 9.411, 13.233], [12.977, 8.542, 8.044], [11.419, 5.783, 14.371], [10.553, 8.741, 8.749], [13.382, 10.384, 6.387], [0.644, 7.655, 3.821], [13.425, 14.297, 2.535], [9.745, 10.784, 5.201], [7.039, 5.658, 4.066], [1.811, 6.507, 11.563], [1.277, 1.375, 4.618], [8.921, 5.896, 10.0], [6.153, 1.386, 12.95], [0.908, 1.438, 2.14], [4.437, 12.88, 12.89], [14.086, 13.99, 4.893], [10.855, 5.968, 3.364], [7.537, 4.22, 0.16], [4.152, 6.189, 8.963], [11.624, 6.999, 5.463], [7.381, 2.015, 8.991], [7.877, 14.166, 0.564], [3.171, 4.646, 10.646], [11.46, 11.907, 6.611], [0.312, 12.458, 1.624], [1.413, 9.65, 2.582], [5.669, 12.16, 2.929], [3.671, 8.753, 1.789], [2.566, 0.006, 13.002], [6.418, 3.785, 12.471], [2.226, 14.06, 1.238]], "Ge": [[14.052, 12.242, 8.506], [2.897, 5.068, 0.892], [9.278, 2.226, 3.275], [0.063, 5.12, 12.626], [10.498, 11.199, 8.812], [9.922, 3.832, 14.042], [2.119, 6.167, 7.577], [9.122, 4.496, 4.373], [9.783, 7.589, 0.174], [8.213, 3.59, 10.79], [7.759, 5.44, 7.896], [12.658, 10.11, 0.134], [2.17, 9.965, 8.937], [9.881, 8.562, 6.354], [13.0, 8.793, 4.471], [5.976, 0.657, 10.563], [12.439, 1.267, 5.473], [3.388, 13.015, 3.23], [9.251, 11.238, 13.966], [8.429, 12.583, 8.591], [5.897, 12.544, 0.471], [13.59, 7.039, 1.789], [14.126, 3.977, 6.751]], "Te": [[6.986, 1.044, 2.651], [12.956, 13.867, 10.406], [6.188, 12.581, 9.91], [4.119, 2.824, 1.3], [12.229, 6.201, 11.933], [2.151, 8.619, 6.66], [12.159, 10.596, 2.698], [13.207, 1.828, 7.93], [3.654, 0.441, 4.975], [3.656, 6.411, 2.989], [0.189, 8.493, 14.247], [0.216, 2.702, 11.691], [9.539, 0.471, 8.944], [5.569, 3.913, 5.372], [2.271, 12.479, 8.443], [6.803, 10.376, 13.78], [7.166, 7.626, 10.951], [9.412, 12.407, 1.833], [13.517, 12.442, 13.76], [1.899, 11.377, 4.576], [6.996, 9.309, 8.673], [14.164, 9.863, 10.072], [3.944, 9.376, 10.85], [9.722, 4.077, 6.882], [3.364, 0.909, 10.332], [3.549, 6.785, 13.493], [2.843, 10.807, 12.96], [0.219, 4.713, 0.799], [10.309, 2.511, 11.851], [7.627, 11.995, 6.158], [12.883, 3.661, 4.39], [7.308, 7.554, 6.304], [2.135, 4.133, 5.892], [10.055, 0.376, 4.92], [10.965, 2.132, 1.29], [5.421, 9.667, 3.523], [9.237, 7.937, 2.686], [9.607, 13.133, 12.209], [7.364, 6.762, 14.007]]}}, "run_times": ["melt and quench on a learned NEP in LAMMPS, and an anneal on PET-MAD-S 1.6, 6 runs (97 to 102 atoms): 701 to 831 s each on 4 vCPUs (Intel Xeon).", "r²SCAN+rVV10 relaxation in VASP, 6 runs (97 to 102 atoms): 535 to 1,782 s each on 16 vCPUs (AMD EPYC).", "r²SCAN response to a field in VASP, with no result: 3,535 s on 16 vCPUs (AMD EPYC).", "r²SCAN+rVV10 elastic constants in VASP, 6 runs (97 to 102 atoms): 608 to 1,398 s each on 16 vCPUs (AMD EPYC, Intel Xeon).", "HSE06 levels in VASP, 4 runs (97 to 102 atoms): 117 to 330 s each on 16 vCPUs (AMD EPYC, Intel Xeon).", "r²SCAN optical spectrum in VASP, 4 runs (97 to 102 atoms): 320 to 571 s each on 16 vCPUs (AMD EPYC, Intel Xeon).", "r²SCAN response to a field in VASP, 3 runs (98 to 102 atoms): 1,262 to 2,801 s each on 16 vCPUs (AMD EPYC).", "r²SCAN+rVV10 force constants in VASP, 3 runs (98 to 102 atoms): 368 to 598 s each on 16 vCPUs (AMD EPYC, Intel Xeon)."]}